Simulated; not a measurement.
{"formula": "NaBS2", "space_group": "R-3c", "property": "point defect", "of": {"defect": "Si on B's site"}, "method": {"name": "r²SCAN supercell at one k-point, searched from several starting structures in PBEsol, corrected for its size, and set against HSE06's band edges", "program": "VASP 6.6.1, with our DFT code for the band edges and the permittivity, and pydefect 0.10.1 for the correction"}, "notes": ["Charges from +1 to −1 were calculated, in a supercell of 48 atoms whose images lie 10.0 Å apart. There, at one mean-value k-point, away from Γ, VASP relaxed eleven defect structures with PBEsol, and then, with r²SCAN, the best at each charge that the defect held. A relaxation stops, often at its first step in the second functional, once it is predicted to gain under 4 meV more in the first or 8 meV in the second, and that gain is counted. One that runs out of steps may have up to 50 meV left. The size correction (after Kumagai and Oba) uses a static permittivity of 7.4 to 9.5 by axis.", "The remaining notes are on the crystal's structure and ground state.", "The gap in r²SCAN is typically 20 to 30% too narrow, by our tests."], "caution": "Some of these results are doubtful; see the notes after them.", "structure": {"cell": {"a": 15.09, "c": 7.475}, "sites": [["Na", "18e", 0.4624, 0, 0.25], ["B", "18e", 0.1182, 0, 0.25], ["S", "18e", 0.2354, 0, 0.25], ["S", "18e", 0.8764, 0, 0.25]], "relaxed_in": "r²SCAN", "starting_structure": "a measured one from the Crystallography Open Database"}, "values": {"host_band_gap_eV": 3.5, "stable_charges": [1, 0, -1], "transition_levels": [{"charges": "+1/0", "above_valence_band_eV": 1.86, "below_conduction_band_eV": 1.64}, {"charges": "0/-1", "above_valence_band_eV": 2.2, "below_conduction_band_eV": 1.3}], "formation_energy_with_fermi_level_at_valence_band_top_eV": {"+1": 0.48, "0": 2.33, "-1": 4.53}, "formation_energy_with_fermi_level_in_mid_gap_eV": 2.22, "growth_for_these_energies": {"favours_the_defect": "most", "chemical_potentials_from_elements_at_0_K_eV": {"Si": -1.43, "B": -0.36}, "in_equilibrium_with": ["solid Na₃BS₃ from the Materials Project", "solid Na₃B₅S₉ from the Materials Project", "solid Na₄B₉S₉ (structure by analogy)", "solid Na₆Si₂S₇ (structure by analogy)"]}, "unpaired_electrons": {"+1": 0, "0": 1, "-1": 0}, "capture_of_a_carrier": {"charge_before": 0, "captures": "hole", "zero_phonon_line_eV": 1.86, "relaxation_energy_eV": 1.3, "mean_phonon_energy_meV": 29, "huang_rhys_factor": 45.2, "classical_barrier_to_nonradiative_capture_eV": 0.06, "emission_peak_if_radiative_eV": null, "emission_width_at_300_K_eV": null}}, "ground_state": {"method": "r²SCAN", "program": "our DFT code", "energy_above_hull_meV_per_atom": 3, "magnetic_order": "none"}, "notes_on_the_results": {"notes": ["Aligned by the mean electrostatic potential, HSE06's valence-band top lies 0.42 eV below r²SCAN's, and its conduction-band bottom 0.21 eV above r²SCAN's, whose gap is 2.87 eV with the supercell's settings. Unless it is said below, a deep level stays put while those edges move, so its depth changes by that edge's shift.", "At a charge of +1, it has 4 S at 2.01 to 2.37 Å, where B had 3 S at 1.77 to 1.83 Å, and lies 0.7 Å off the site, and one S atom has moved 0.7 Å towards the defect's site. At a charge of 0, with one unpaired electron and 48% of the atoms' spin on one Si, it has 3 S at 2.04 to 2.14 Å, where B had 3 S at 1.77 to 1.83 Å, and lies 0.5 Å off the site. At a charge of −1, it has 3 S at 2.16 to 2.26 Å, where B had 3 S at 1.77 to 1.83 Å, and lies 0.8 Å off the site.", "These energies put the crystal 3 meV per atom above its competing phases of other formulas, which is within the functional's error, so it is taken as level with them, which narrows the chemical potentials' range or fixes them.", "At a charge of 0 the defect can capture a hole from the valence-band top, which frees 1.86 eV. The atoms then move, by 9.0 amu^½ Å in mass-weighted distance, and give 1.30 eV to phonons, so the emission peaks at 0.56 eV. Of that relaxation, 0.27 eV is the correction for the cell's size, mostly for the ions' polarisation beyond it. The motion and its forces are only those within the cell. By the forces that set off that motion, the phonons' mean energy is 29 meV, and so the Huang–Rhys factor is 45. That makes the band 0.46 eV wide at half its height in the cold, and 0.64 eV at 300 K. The two states' parabolas cross 0.06 eV up, which is the classical barrier to capture without light. Any error in HSE06's gap passes into these energies. Stiff modes rule the phonons' mean energy, so the Huang–Rhys factor is a lower bound. By these energies so much of what the capture frees goes to phonons that it would hardly give light, so its peak and width are only for information. In our tests in GaN, this method's emission peaks were 0.15 to 0.9 eV too low.", "The supercell's shape and volume were held, and the strain around this Si reaches its images, so the formation energies may be too high or too low.", "Only the nearest neighbours are listed, so longer bonds may be left out. HSE06 often makes so wide a gap too narrow, by a few tenths of an eV or, in the widest, by over 2 eV, so levels may lie further from one edge or both than is given, and one just inside the true gap may be missed. The edges' error also passes into the formation energies of charged states, and of those with a shallow or localised carrier."], "on_the_method": {"known_error": "Twenty donors' levels were 0.15 eV from measured ones on average, but the seven deeper than 0.1 eV were 0.4 off and the worst 1.4; formation energies were 0.5 eV off for Schottky and Frenkel pairs, nearly all in halides, and a like calculation of neutral oxygen vacancies was 0.8 eV off."}}, "run_times": {"this_property": ["Our DFT code, r²SCAN single point (24 atoms, 3×3×3 k-mesh): 10 s on 4 vCPUs (Intel Xeon).", "Our DFT code, HSE06 single point with band energies (24 atoms, 3×3×3 k-mesh, bands at 2 k-points): 94 s on 16 vCPUs (Intel Xeon).", "Our DFT code, r²SCAN single point with band energies (24 atoms, 54 k-points, bands at 4 k-points): 15 s on 4 vCPUs (Intel Xeon).", "Our DFT code, r²SCAN DFPT Γ-point phonons, permittivity and Born charges with their ground state (24 atoms, 32 k-points, further k-points of its own for the field's response): 1.8 min on 16 vCPUs (Intel Xeon).", "pydefect, finite-size charge corrections, 12 runs: 3 s each on 4 vCPUs (AMD EPYC), summing to 36 s.", "Its runs, timed or not, include those on the perfect crystal, and any on an element, but not those behind its hull of competing phases."]}}